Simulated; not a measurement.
{"formula": "Sc3Ru2PdSn3", "space_group": "P-62m", "property": "plasma frequency and Fermi velocity", "method": {"name": "r²SCAN", "program": "The DFT code and BoltzTraP2 26.3.1", "known_error": "In our tests on 28 metals, its plasma frequencies missed the measured ones by 13% in the median and were mostly too high, most of all in the magnets Fe and FeSn, at 1.7 and 2.6 times the measured."}, "notes": ["BoltzTraP2 interpolated the bands from 120 irreducible k-points. The sums over the Fermi surface are at 300 K, without spin–orbit coupling. The plasma frequency is Drude's, unscreened. All electrons are taken to have one mean free path λ, which isn't calculated. Correlations that make electrons heavier are left out."], "structure": {"cell": {"a": 7.574, "c": 3.41}, "sites": [["Sc", "3f", 0.3928, 0, 0], ["Ru", "2d", "1/3", "2/3", 0.5], ["Pd", "1a", 0, 0, 0], ["Sn", "3g", 0.7178, 0, 0.5]], "relaxed_in": "r²SCAN", "starting_structure": "a calculated one from the Alexandria database"}, "values": {"plasma_frequency_eV": 3.61, "rms_fermi_velocity_1e5_m_per_s": 3.63, "resistivity_times_mean_free_path_1e-16_ohm_m2": 14.7, "lowest_plasma_frequency_eV": 2.75, "highest_plasma_frequency_eV": 4.91, "resistivity_times_mean_free_path_along_best_axis_1e-16_ohm_m2": 8.16, "resistivity_times_mean_free_path_along_worst_axis_1e-16_ohm_m2": 24.5}, "ground_state": {"method": "r²SCAN", "program": "dft", "energy_above_hull_meV_per_atom": 75, "magnetic_order": "none"}, "notes_on_the_results": {"notes": ["The plasma frequency is 2.75 eV in the ab plane and 4.91 along c, with a root mean square of 3.61. On their own k-mesh, these sums have 0.72 states per eV and atom at the Fermi level.", "The resistivity times λ is 24.5 × 10⁻¹⁶ Ω m² in the ab plane and 8.16 along c, with a harmonic mean of 14.7."]}, "run_times": {"this_property": ["r²SCAN single point with band energies, 2 runs (9 atoms, 324 k-points): 24 s (bands at 56 k-points) and 35 s (bands at 120 k-points) on 4 vCPUs (AMD EPYC).", "r²SCAN single point with band energies (9 atoms, 324 k-points, bands at 320 k-points): 25 s on 16 vCPUs (AMD EPYC).", "BoltzTraP2, band interpolation and Boltzmann transport, 2 runs (9 atoms, 4 bands): 2 s (56 irreducible k-points) and 2 s (120 irreducible k-points) on 4 vCPUs (AMD EPYC).", "Together these used 11 vCPU-minutes."]}}